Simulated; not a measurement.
{"formula": "CsNb6S8", "space_group": "P-3", "property": "Bader charges", "method": {"name": "r²SCAN, with Bader's analysis of the density", "program": "our DFT code", "known_error": "In our tests on over 100 crystals, our DFT code's and VASP's mean charges of an element differed by 0.01 e in the median, and by about 0.3 e at most, in perchlorates, where our DFT code's match a calculation with all the electrons."}, "notes": ["Sites are numbered by element in the order of the structure's list, and are given only where an element's atoms differ by 0.05 e or more.", "A Bader charge is not an oxidation state: in a salt it's usually smaller, and in an alloy it also counts how the atoms share the space.", "Our own script averages the atoms' charges, and gives any maximum of the density on a bond between two like atoms of a non-metal or metalloid to those atoms.", "Electrons between the atoms, as in an electride, count as an atom's unless the density has a maximum there."], "structure": {"cell": {"a": 9.819, "c": 3.396}, "sites": [["Cs", "1a", 0, 0, 0], ["Nb", "6g", 0.1084, 0.4857, 0.2489], ["S", "2d", "1/3", "2/3", 0.7493], ["S", "6g", 0.0606, 0.7088, 0.2534]], "relaxed_in": "r²SCAN", "starting_structure": "a calculated one from the Materials Project"}, "values": {"mean_charges_e": {"Cs": 0.81, "Nb": 1.38, "S": -1.14}, "charges_of_unlike_sites_e": {"S1": -1.25, "S2": -1.1}, "mean_basin_volumes_Å3": {"Cs": 30.1, "Nb": 13.5, "S": 21.5}}, "ground_state": {"method": "r²SCAN", "program": "our DFT code", "energy_above_hull_meV_per_atom": 0, "magnetic_order": "none"}, "run_times": {"this_property": ["Our DFT code, r²SCAN single point with Bader charges (15 atoms, 375 k-points): 21 s on 16 vCPUs (Intel Xeon)."]}}